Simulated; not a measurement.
{"formula": "Co4GaGe3", "space_group": "R3", "property": "phonon-limited electrical resistivity", "method": {"name": "An attempt at harmonic phonons and their coupling to each spin's electrons by linear response in PBEsol, without spin–orbit coupling, and then at the Boltzmann equation with the spins held as they came out, whose result our own script scales to the converged plasma energies", "program": "dft"}, "notes": ["Magnons and disorder of the spins are left out. They add to the resistivity and mix the two spins' currents, the more so the nearer the ordering temperature is, which isn't calculated here.", "These numbers are for spins that are held in order, which can itself make directions differ. If the real crystal orders only below 300 K, or not at all, then at 300 K its current isn't polarised, and any disordered moments may scatter more than the phonons do.", "It's in PBEsol since we don't run r²SCAN's linear response on magnets.", "The remaining notes are on the crystal's structure and ground state.", "r²SCAN puts the magnetic metals Cr, Fe and Co too low in energy beside many of their compounds, so one that has been made can seem unstable, most of all where that element is among its competing phases.", "r²SCAN can give a metal moments that are too large, or that the real one lacks, and can choose the wrong order."], "caution": "Some of these results are doubtful; see the notes after them.", "values": {"resistivity_300K_microohm_cm": null}, "structure": {"cell": {"a": 6.487, "c": 8.068}, "sites": [["Co", "3a", 0, 0, 0], ["Co", "9b", 0.0124, 0.2566, 0.4792], ["Ga", "3a", 0, 0, 0.7016], ["Ge", "9b", 0.1021, 0.713, 0.913]], "relaxed_in": "r²SCAN", "starting_structure": "a calculated one from the Materials Project"}, "ground_state": {"method": "r²SCAN", "program": "dft", "energy_above_hull_meV_per_atom": 39, "magnetic_order": "ferromagnetic"}, "notes_on_the_results": {"notes": ["No value is given. PBEsol loses or turns 70% of its moments, so the response would be of another state than the ground state's. Either state may be the real one.", "The run's numbers follow all the same. They may be far off.", "The DFT code relaxed the crystal again in PBEsol, starting from the ground state's magnetic order, where its volume is 2.7% smaller. The moments within its atoms' spheres are 70% below the ground state's, and its net moment is 1.00 μB per formula unit, against the ground state's 3.00. Linear response gave its harmonic phonons and their coupling to each spin's electrons, on a mesh that stands for a supercell 14 Å wide.", "With the spins held as they came out, the Boltzmann equation gives a perfect crystal 59.4 μΩ cm from phonons at 300 K, as the inverse of its mean conductivity. It is 58.7 in the plane of a and b, and 60.7 along c. The mean free path, weighted by the current, is 21.6 nm.", "Carriers, in PBEsol: those of the majority spin have a plasma energy of 0.84 eV and 0.082 states per eV per atom, with λ = 0.041 and λ_tr = 0.042. Those of the minority have a plasma energy of 1.54 eV and 0.72 states per eV per atom, with λ = 0.96 and λ_tr = 1.01. λ_tr counts each collision by how much it turns the current.", "By Ziman's formula, each spin's conductivity goes as its plasma energy squared over λ_tr. If only phonons scatter, and no collision flips a spin, the current's spin polarisation is then +76%.", "By Drude's formula, the resistivity is scaled from the plasma energies on the Fermi surface's mesh to the converged ones. On half as many points along each axis of that mesh, it differs by up to 5%. For a spin that carries much of the current, the density of states on the mesh for the Fermi surface is 8% below the converged one, so λ is probably about as much too low. The phonons' own mesh wasn't refined. The phonons were calculated directly at none of the wavevectors that would double the primitive cell, so an instability there could be missed."], "on_the_method": {"known_error": "It leaves out magnons and disorder of the spins, and in our tests it gave 0.24 to 0.79 times the measured resistivities of seven magnets that are ordered at 300 K, and Fe's current a polarisation of 21%, against 77% measured in a film (arXiv:2412.20531). Those runs had passed the checks that this one failed."}}, "run_times": {"this_property": ["PBEsol single point (8 atoms, 108 k-points, spin-polarised): 17 s on 4 vCPUs (Intel Xeon Platinum 8259CL).", "PBEsol relaxation (8 atoms, 432 k-points, spin-polarised, 5 steps): 71 s on 4 vCPUs (Intel Xeon Platinum 8124M).", "PBEsol single point (8 atoms, 1,024 k-points, spin-polarised): 24 s on 4 vCPUs (AMD EPYC 9R45).", "PBEsol DFPT electron–phonon coupling with its ground state and Boltzmann resistivity (8 atoms, 6×6×6 k-mesh, 3×3×3 q-mesh, 18×18×18 fine k- and q-mesh, spin-polarised): 48 min on 60 vCPUs (Intel Xeon).", "Together these used 48 vCPU-hours."]}}